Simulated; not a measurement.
{"reaction": "Cu(NH2) → Cu + NH2", "what": "Loss of NH2 from amidocopper as a radical, in the gas", "ligands": {"NH2": "amido"}, "about": "Each species is calculated as one uncharged molecule in vacuum, in its lowest form found, whatever its form in a real solid, liquid or vapour. Molecules are chosen to fill series, and some have never been made.", "series": ["Loss of NH2 from M(NH2) as a radical, in the gas", "Loss of X from CuX as a radical, in the gas"], "method": {"program": "The DFT code, in Gaussian basis sets, with all electrons and scalar relativity (X2C).", "structures": "Shapes, conformers and spins were searched with the learned potential OrbMol-v2. The lowest few of each spin were then relaxed in PBE0-D3(BJ), which also gave the harmonic vibrations. That used x2c-TZVPPall on C and H, and the energies' basis on other atoms.", "energies": "Single points on those structures, each with a search for lower electronic states, in x2c-TZVPPall (quadruple zeta from K on) with added diffuse functions, and with no counterpoise correction. Open shells are unrestricted, and so is a singlet where that lowers it. Each species has the spin that is lowest in ωB97M-V, which is the main method. ωB97M(2) is a double hybrid. Its second-order term can fail badly for a partly filled d shell, above all in the first row.", "CCSD(T)": "On restricted Hartree–Fock orbitals, in x2c-TZVPPall, plus MP2's change on going to x2c-QZVPPall with added diffuse functions. Hf to Hg instead have cc-pwCVTZ-PP and cc-pwCVQZ-PP, with core potentials. The valence is correlated, with any shells just under it, and the rest is frozen. It isn't extrapolated to a complete basis. Where CCSD(T)'s reference wasn't Hartree–Fock's lowest determinant, both runs of MP2 kept that reference, by maximum overlap. ", "thermal_terms": "An ideal gas at 1 bar, of rigid rotors with PBE0-D3(BJ)'s unscaled harmonic vibrations. The entropy of modes under about 100 cm⁻¹ is damped by Grimme's formula. Only one conformer counts, so entropies and free energies of floppy molecules are rough. All the methods share these terms, and the spin–orbit shift.", "charges_and_bond_orders": "Intrinsic charges and spin populations come from the DFT code's own form of intrinsic atomic orbitals, and bond orders are Wiberg–Mayer indices in similar orbitals.", "spin_orbit_coupling": "Only degenerate radicals' first-order lowering is counted, from their PBE0 orbitals, or for a free atom from the DFT code's built-in PBE atom."}, "check_against_measurements": "This reaction counts as unchecked, as the check had too few cases like it. On 30 measured transition metals' bond enthalpies (nearly all to F, Cl or methyl, and none of them to Zr or Hf), ωB97M-V is off by a mean of 18 kJ/mol (4.8%), and passes the marks that were set beforehand.", "check_of_the_search": "Of 139 random reactions that were searched again, with 2.5 times the effort and other random starts, 0 of 263 species and 2 of 32 saddles came out over 4 kJ/mol lower. The largest fall in a barrier was 41 kJ/mol (13%). The reaction enthalpies moved by a mean of 0.1 kJ/mol (0.04%). That leaves out 1 whose repeat hadn't ended.", "doubts": ["Some of these results are doubtful; see the notes after them."], "products_less_reactants": {"enthalpy_at_298_K_kJ_per_mol": {"ωB97M-V": 257.2, "PBE0-D3(BJ)": 239.7, "r²SCAN-D4": 258.8, "ωB97M(2)": 264.9, "CCSD(T)": 262.1}, "agreement": "The 5 values agree on its sign. They span 25 kJ/mol, or 10% of ωB97M-V's.", "its_parts_kJ_per_mol": {"ωB97M-V electronic energy": 265.1, "spin–orbit shift": 0.0, "PBE0-D3(BJ) zero-point energy": -13.2, "heating to 298 K": 5.2}, "PBE0-D3(BJ)_entropy_at_298_K_J_per_mol_K": 111, "ωB97M-V_Gibbs_energy_at_1_bar_kJ_per_mol": {"298 K": 224, "500 K": 201, "700 K": 178}, "D3(BJ)_dispersion's_part_of_PBE0's_value_kJ_per_mol": 2.7}, "the_broken_bond_in_PBE0-D3(BJ)": {"ligand": "NH2", "distances_Å": {"Cu–N": 1.804}, "bond_order": 0.86, "relaxed_force_constant_N_per_m": 263, "ligand's_intrinsic_charge_e": -0.48, "ligand's_Bader_charge_e": -0.42, "electronic_energy_to_part_the_unrelaxed_fragments_kJ_per_mol": 248, "their_relaxation_afterwards_kJ_per_mol": {"the rest": 0, "the ligand": 0}}, "ceilings_on_the_rate": {"method": "A rough ceiling, as no path was searched: the equilibrium constant, times the rate at which the two products would rejoin if every collision of hard spheres 5 Å across did so, and at most kT/h. A barrier to rejoining, a change of spin or the need to line up makes the real rate lower, perhaps by powers of ten. It's the forward rate alone, in the high-pressure limit, so a small molecule at a reactor's pressure can be far slower, and a surface far faster. The rates aren't checked against measurements, and an error of 10 kJ/mol changes one 8-fold at 300 °C. The methods share their entropies, whose error can be tenfold too, and isn't in the spread.", "200 °C": {"log10_of_the_rate_per_s": {"ωB97M-V": -12.5, "PBE0-D3(BJ)": -10.6, "r²SCAN-D4": -12.7, "ωB97M(2)": -13.4, "CCSD(T)": -13.1}, "spread_across_methods_in_powers_of_ten": 2.8, "in_ωB97M-V": {"set_by": "the products' parting", "ΔH_kJ_per_mol": 258, "log10_of_the_prefactor_of_exp(−ΔH/RT)_per_s": 16.0}}, "300 °C": {"log10_of_the_rate_per_s": {"ωB97M-V": -7.6, "PBE0-D3(BJ)": -6.0, "r²SCAN-D4": -7.8, "ωB97M(2)": -8.3, "CCSD(T)": -8.1}, "spread_across_methods_in_powers_of_ten": 2.3, "in_ωB97M-V": {"set_by": "the products' parting", "ΔH_kJ_per_mol": 258, "log10_of_the_prefactor_of_exp(−ΔH/RT)_per_s": 16.0}}, "400 °C": {"log10_of_the_rate_per_s": {"ωB97M-V": -4.1, "PBE0-D3(BJ)": -2.8, "r²SCAN-D4": -4.3, "ωB97M(2)": -4.7, "CCSD(T)": -4.5}, "spread_across_methods_in_powers_of_ten": 2.0, "in_ωB97M-V": {"set_by": "the products' parting", "ΔH_kJ_per_mol": 259, "log10_of_the_prefactor_of_exp(−ΔH/RT)_per_s": 15.9}}}, "species": [{"species": "Cu(NH2)", "name": "amidocopper", "formula": "H2CuN", "spin": "singlet", "spins_tried": ["singlet", "triplet"], "starts_relaxed": {"by the learned potential": 22, "by DFT, until clearly higher": 10}, "in_PBE0-D3(BJ)": {"bonds_to_the_centre": [{"ligand": "NH2", "count": 1, "distances_Å": {"Cu–N": 1.804}, "bond_order": 0.86, "relaxed_force_constant_N_per_m": 263, "ligand's_intrinsic_charge_e": -0.48}], "centre's_charge_e": {"intrinsic": 0.48, "Bader": 0.42}, "dipole_moment_D": 2.77, "highest_filled_level_eV": -6.17, "orbital_gap_eV": 3.97, "zero_point_energy_kJ_per_mol": 63.6, "entropy_at_298_K_J_per_mol_K": 250, "strongest_harmonic_infrared_bands_[cm⁻¹,km/mol]": [[609, 23], [666, 88], [782, 29], [3474, 12], [3563, 6]], "atoms_Å": "Cu 0.000 0.000 0.000; N 0.509 -0.449 1.671; H 1.427 -0.047 1.845; H 0.652 -1.456 1.703"}}, {"species": "Cu", "name": "copper atom", "formula": "Cu", "spin": "doublet", "⟨S²⟩_in_ωB97M-V": 0.75, "in_PBE0-D3(BJ)": {"centre's_intrinsic_spin_population": 1.0, "dipole_moment_D": 0.0, "highest_filled_level_eV": -5.53, "orbital_gap_eV": 2.73, "zero_point_energy_kJ_per_mol": 0.0, "entropy_at_298_K_J_per_mol_K": 166, "atoms_Å": "Cu 0.000 0.000 0.000"}}, {"species": "NH2", "name": "aminyl radical", "formula": "H2N", "smiles": "[NH2]", "spin": "doublet", "⟨S²⟩_in_ωB97M-V": 0.753}], "notes_on_the_results": {"doubts": ["The DFT code warned of Cu in CCSD(T) (reference not lowest), so that method's value is less sure."]}, "run_times": ["search over shapes, conformers and spins, with the learned potential OrbMol-v2, 2 runs (3 to 4 atoms): 13 to 22 s each on 4 vCPUs (AMD EPYC).", "PBE0-D3(BJ) relaxations and vibrations, in the DFT code, 3 runs (1 to 4 atoms): 11 to 217 s each on 4 vCPUs (AMD EPYC).", "single points in four functionals, with PBE0's charges and bond orders, in the DFT code, 3 runs (1 to 4 atoms): 13 to 76 s each on 4 vCPUs (AMD EPYC).", "CCSD(T) in a triple-zeta basis, and MP2 in a quadruple-zeta one, in the DFT code, 4 runs (1 to 4 atoms): 6 to 16 s each on 4 vCPUs (AMD EPYC).", "PBE0-D3(BJ) single points of the two unrelaxed fragments, in the DFT code (1 atoms): 10 s on 4 vCPUs (AMD EPYC)."]}